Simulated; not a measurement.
{"series": "Re through sheets with no defect", "what_changes": "the sheet", "about": "These values are gathered from the members' own records, and the series may have further members that aren't given here. A pair of members is compared in the methods that have both. The methods disagree on it if two put it in opposite orders, each by more than any stated margin, and it's otherwise too close to tell if one is within that margin. Signs are counted likewise. A percentage is null where the mean size is within the margin. Agreement between methods doesn't show that they're right.", "quantities": [{"quantity": "the barrier for one neutral atom to pass through, from where it lands on the upper face (0 where it falls into the opening; a low one can hide a deep trap, as it leaves out the energy to get away), in eV", "methods_and_checks": ["Plane-wave PAW DFT in our DFT code, on a neutral, free-standing sheet. r²SCAN+rVV10 (in TaS₂ and NbS₂, rev-vdW-DF2) relaxed the minima and paths, which the learned potential PET-MAD-S 1.6 proposed, and the other functionals are single points at its structures. The barriers are unchecked, as we found no measured one for a metal's passage through a known opening. Against related measurements, mostly on supported sheets or bulk crystals, r²SCAN+rVV10 missed two of our marks. Taking a top under the free atom's energy plus 0.3 eV as passable, it gave 4 of 5 reported outcomes (3 of them inferred with DFT's help), but not the only one that was blocked, Au at bilayer silica. For K on graphene it gave a binding 46% (0.46 eV) stronger, and a height just over 7% lower, than those on graphite, against marks of 25% and 7%. It met our marks on 6 bond lengths in graphene's holes (1.2% off on average; 4 are EXAFS fits of N-doped carbon powders) and on adatoms' sites and magnetism (5 of 6 right, but not Co's site). The search can miss a lower path or minimum. A second one, with other random starts and twice the effort, moved 5 of 58 random cases' barriers by over 0.1 eV: one down by 0.4 eV (53%), and four up by 8 to 14%. Another learned potential led DFT to a barrier over 0.1 eV lower in 2 of 27 (by 4 to 5%), and to such a deeper minimum in 1 of 28 (by 7% of its binding). Cells about twice as large moved 10 barriers by 0.05 eV on average (1.5% of their mean, but 45% of the smallest), and their binding energies by up to 7%, though the cases that depend most on the k-mesh weren't among them. In 4 cases VASP, on the same structures, differed by up to 0.02 eV in the barrier (at most 8%) and up to 0.13 eV in the binding energy (29% of that one)."], "members": [{"member": "graphene", "note": "In r²SCAN+rVV10 the cell's moment is 5 μB at the upper landing and 1 at the top, so the barrier assumes that the spin changes freely on the way.", "r²SCAN+rVV10": 5.7, "HSE06+rVV10": 6.29, "rev-vdW-DF2": 5.16, "RPBE": 5.35}, {"member": "hexagonal bilayer SiO₂", "r²SCAN+rVV10": 1.18, "HSE06+rVV10": 1.46, "rev-vdW-DF2": 1.46, "RPBE": 2.12}, {"member": "monolayer 1H-MoSe₂", "note": "From above the atom can stop at a height of 2.6 Å, but a way that never rises more than 0.1 eV above that leads on to a minimum that is 1.02 eV lower, in r²SCAN+rVV10 on the coarser k-mesh, if the spin changes freely. So that minimum is taken as the landing. A trap lies on the path, out of which the atom has to climb about 1.0 eV in r²SCAN+rVV10, more than the barrier from above.", "HSE06+rVV10": 0.74, "rev-vdW-DF2": 0.67, "RPBE": 0.71}, {"member": "monolayer 1H-MoS₂", "note": "A trap lies on the path, out of which the atom has to climb about 3.2 eV in r²SCAN+rVV10, more than the barrier from above. In r²SCAN+rVV10 the cell's moment is 3 μB at the upper landing and 1 at the top, so the barrier assumes that the spin changes freely on the way. The top is a crossing of two electronic states, and not a smooth saddle. Other functionals would put that crossing elsewhere, so their single points there are probably too low.", "r²SCAN+rVV10": 1.5, "HSE06+rVV10": 0.94, "rev-vdW-DF2": 1.54, "RPBE": 1.89}, {"member": "monolayer 1H-MoTe₂", "note": "A trap lies on the path, out of which the atom has to climb about 3.8 eV in r²SCAN+rVV10, more than the barrier from above.", "r²SCAN+rVV10": 0.02, "HSE06+rVV10": 0.04, "rev-vdW-DF2": 0.0, "RPBE": 0.02}, {"member": "monolayer 1H-NbS₂", "rev-vdW-DF2": 2.6, "r²SCAN+rVV10": 2.78, "RPBE": 2.76}, {"member": "monolayer 1H-TaS₂", "rev-vdW-DF2": 2.78, "r²SCAN+rVV10": 2.98, "RPBE": 2.82}, {"member": "monolayer 1H-WSe₂", "note": "From above the atom can stop at a height of 2.5 Å, but a way that never rises more than 0.1 eV above that leads on to a minimum that is 1.04 eV lower, in r²SCAN+rVV10 on the coarser k-mesh, if the spin changes freely. So that minimum is taken as the landing.", "HSE06+rVV10": 0.82, "rev-vdW-DF2": 0.72, "RPBE": 0.75}, {"member": "monolayer 1H-WS₂", "note": "A trap lies on the path, out of which the atom has to climb about 2.3 eV in r²SCAN+rVV10, more than the barrier from above. In r²SCAN+rVV10 the cell's moment is 3 μB at the upper landing and 1 at the top, so the barrier assumes that the spin changes freely on the way.", "r²SCAN+rVV10": 2.15, "HSE06+rVV10": 1.85, "rev-vdW-DF2": 2.18, "RPBE": 2.61}, {"member": "monolayer 1T-HfSe₂", "note": "The finer k-mesh moved r²SCAN+rVV10's binding energy from 4.10 to 3.65 eV, so it probably depends on the cell's size too.", "r²SCAN+rVV10": 1.31, "HSE06+rVV10": 1.4, "rev-vdW-DF2": 1.13, "RPBE": 1.14}, {"member": "monolayer 1T-HfS₂", "note": "The finer k-mesh moved r²SCAN+rVV10's binding energy from 4.15 to 3.84 eV, so it probably depends on the cell's size too.", "r²SCAN+rVV10": 1.9, "HSE06+rVV10": 1.95, "rev-vdW-DF2": 1.68, "RPBE": 1.65}, {"member": "monolayer 1T-PtSe₂", "note": "From above the atom can stop at a height of 0.9 Å, but a way that never rises more than 0.1 eV above that leads on to a minimum that is 0.91 eV lower, in r²SCAN+rVV10 on the coarser k-mesh, if the spin changes freely. So that minimum is taken as the landing. In r²SCAN+rVV10 the cell's moment is 3 μB at the upper landing and 1 at the top, so the barrier assumes that the spin changes freely on the way. In its deepest minimum the guest has taken the site of one Pt, which it has pushed 2.0 Å away. That minimum still counts, as that atom keeps at least half of its bonds.", "r²SCAN+rVV10": 1.25, "HSE06+rVV10": 1.33, "RPBE": 1.16}, {"member": "monolayer 1T-PtS₂", "note": "In r²SCAN+rVV10 the cell's moment is 3 μB at the upper landing and 1 at the top, so the barrier assumes that the spin changes freely on the way. The finer k-mesh moved r²SCAN+rVV10's binding energy from 5.22 to 4.94 eV, so it probably depends on the cell's size too.", "r²SCAN+rVV10": 1.73, "HSE06+rVV10": 1.62, "rev-vdW-DF2": 1.36, "RPBE": 1.54}, {"member": "monolayer 1T-SnS₂", "note": "A trap lies on the path, out of which the atom has to climb about 3.2 eV in r²SCAN+rVV10, more than the barrier from above.", "r²SCAN+rVV10": 1.48, "HSE06+rVV10": 1.07, "rev-vdW-DF2": 1.56, "RPBE": 1.53}, {"member": "monolayer 1T-TiS₂", "note": "A trap lies on the path, out of which the atom has to climb about 1.1 eV in r²SCAN+rVV10, more than the barrier from above.", "r²SCAN+rVV10": 0.87, "HSE06+rVV10": 0.61, "rev-vdW-DF2": 0.72, "RPBE": 0.65}, {"member": "monolayer 1T-ZrS₂", "note": "The finer k-mesh moved r²SCAN+rVV10's binding energy from 4.65 to 4.38 eV, so it probably depends on the cell's size too.", "r²SCAN+rVV10": 1.77, "HSE06+rVV10": 1.77, "rev-vdW-DF2": 1.57, "RPBE": 1.51}, {"member": "monolayer GaS", "note": "A trap lies on the path, out of which the atom has to climb about 3.9 eV in r²SCAN+rVV10, more than the barrier from above. The highest hop stays outside the sheet, on one face, so the crossing itself is easier than the barrier. The finer k-mesh moved r²SCAN+rVV10's barrier from 0.14 to 0.09 eV, so it probably depends on the cell's size too.", "r²SCAN+rVV10": 0.09, "HSE06+rVV10": 0.05, "rev-vdW-DF2": 0.09, "RPBE": 0.14}, {"member": "monolayer InSe", "note": "A trap lies on the path, out of which the atom has to climb about 3.1 eV in r²SCAN+rVV10, more than the barrier from above. The finer k-mesh moved r²SCAN+rVV10's barrier from 0.24 to 0.17 eV, so it probably depends on the cell's size too. On that mesh the guest leaves a band partly filled, which at this coverage costs an energy that a lone atom wouldn't pay.", "r²SCAN+rVV10": 0.17, "HSE06+rVV10": 0.13, "rev-vdW-DF2": 0.17, "RPBE": 0.13}, {"member": "monolayer h-BN", "note": "In r²SCAN+rVV10 the cell's moment is 5 μB at the upper landing and 1 at the top, so the barrier assumes that the spin changes freely on the way.", "r²SCAN+rVV10": 4.76, "HSE06+rVV10": 5.34, "rev-vdW-DF2": 4.31, "RPBE": 4.58}]}, {"quantity": "the atom's binding energy in the deepest minimum that was found at the opening with the sheet's atoms in their places, from the free atom (positive where it binds), in eV", "methods_and_checks": ["Plane-wave PAW DFT in our DFT code, on a neutral, free-standing sheet. r²SCAN+rVV10 (in TaS₂ and NbS₂, rev-vdW-DF2) relaxed the minima and paths, which the learned potential PET-MAD-S 1.6 proposed, and the other functionals are single points at its structures. The barriers are unchecked, as we found no measured one for a metal's passage through a known opening. Against related measurements, mostly on supported sheets or bulk crystals, r²SCAN+rVV10 missed two of our marks. Taking a top under the free atom's energy plus 0.3 eV as passable, it gave 4 of 5 reported outcomes (3 of them inferred with DFT's help), but not the only one that was blocked, Au at bilayer silica. For K on graphene it gave a binding 46% (0.46 eV) stronger, and a height just over 7% lower, than those on graphite, against marks of 25% and 7%. It met our marks on 6 bond lengths in graphene's holes (1.2% off on average; 4 are EXAFS fits of N-doped carbon powders) and on adatoms' sites and magnetism (5 of 6 right, but not Co's site). The search can miss a lower path or minimum. A second one, with other random starts and twice the effort, moved 5 of 58 random cases' barriers by over 0.1 eV: one down by 0.4 eV (53%), and four up by 8 to 14%. Another learned potential led DFT to a barrier over 0.1 eV lower in 2 of 27 (by 4 to 5%), and to such a deeper minimum in 1 of 28 (by 7% of its binding). Cells about twice as large moved 10 barriers by 0.05 eV on average (1.5% of their mean, but 45% of the smallest), and their binding energies by up to 7%, though the cases that depend most on the k-mesh weren't among them. In 4 cases VASP, on the same structures, differed by up to 0.02 eV in the barrier (at most 8%) and up to 0.13 eV in the binding energy (29% of that one)."], "members": [{"member": "graphene", "r²SCAN+rVV10": 0.16, "HSE06+rVV10": 0.01, "rev-vdW-DF2": 0.05, "RPBE": -0.55}, {"member": "hexagonal bilayer SiO₂", "r²SCAN+rVV10": 0.16, "HSE06+rVV10": 0.18, "rev-vdW-DF2": 0.13, "RPBE": -0.13}, {"member": "monolayer 1H-MoSe₂", "r²SCAN+rVV10": 2.51, "HSE06+rVV10": 2.75, "rev-vdW-DF2": 2.68, "RPBE": 1.41}, {"member": "monolayer 1H-MoS₂", "note": "In r²SCAN+rVV10 a minimum with an atom of the sheet out of its place lies 0.64 eV deeper. The top is a crossing of two electronic states, and not a smooth saddle. Other functionals would put that crossing elsewhere, so their single points there are probably too low.", "r²SCAN+rVV10": 2.69, "HSE06+rVV10": 2.4, "rev-vdW-DF2": 2.83, "RPBE": 1.79}, {"member": "monolayer 1H-MoTe₂", "note": "In its deepest minimum the guest has opened a bond of the sheet, and pushed one Mo 1.6 Å from its site. That minimum still counts, as each atom keeps at least half of its bonds.", "r²SCAN+rVV10": 5.08, "HSE06+rVV10": 5.43, "rev-vdW-DF2": 5.17, "RPBE": 4.0}, {"member": "monolayer 1H-NbS₂", "rev-vdW-DF2": 6.71, "r²SCAN+rVV10": 5.98, "RPBE": 5.61}, {"member": "monolayer 1H-TaS₂", "rev-vdW-DF2": 6.23, "r²SCAN+rVV10": 5.55, "RPBE": 5.11}, {"member": "monolayer 1H-WSe₂", "note": "In r²SCAN+rVV10 a minimum with an atom of the sheet out of its place lies 1.17 eV deeper.", "r²SCAN+rVV10": 1.98, "HSE06+rVV10": 2.01, "rev-vdW-DF2": 2.08}, {"member": "monolayer 1H-WS₂", "note": "In r²SCAN+rVV10 a minimum with an atom of the sheet out of its place lies 1.6 eV deeper.", "r²SCAN+rVV10": 1.33, "HSE06+rVV10": 1.05, "rev-vdW-DF2": 1.65, "RPBE": 0.54}, {"member": "monolayer 1T-HfSe₂", "note": "The finer k-mesh moved r²SCAN+rVV10's binding energy from 4.10 to 3.65 eV, so it probably depends on the cell's size too.", "r²SCAN+rVV10": 3.65, "HSE06+rVV10": 3.38, "rev-vdW-DF2": 4.23, "RPBE": 3.25}, {"member": "monolayer 1T-HfS₂", "note": "The finer k-mesh moved r²SCAN+rVV10's binding energy from 4.15 to 3.84 eV, so it probably depends on the cell's size too.", "r²SCAN+rVV10": 3.84, "HSE06+rVV10": 3.56, "rev-vdW-DF2": 4.29, "RPBE": 3.3}, {"member": "monolayer 1T-PtSe₂", "note": "In its deepest minimum the guest has taken the site of one Pt, which it has pushed 2.0 Å away. That minimum still counts, as that atom keeps at least half of its bonds.", "r²SCAN+rVV10": 4.56, "HSE06+rVV10": 4.14, "rev-vdW-DF2": 4.64, "RPBE": 3.8}, {"member": "monolayer 1T-PtS₂", "note": "In its deepest minimum the guest has taken the site of one Pt, which it has pushed 1.9 Å away. That minimum still counts, as that atom keeps at least half of its bonds. The finer k-mesh moved r²SCAN+rVV10's binding energy from 5.22 to 4.94 eV, so it probably depends on the cell's size too.", "r²SCAN+rVV10": 4.94, "HSE06+rVV10": 4.33, "rev-vdW-DF2": 5.26, "RPBE": 4.32}, {"member": "monolayer 1T-SnS₂", "note": "In r²SCAN+rVV10 a minimum with an atom of the sheet out of its place lies 2.32 eV deeper.", "r²SCAN+rVV10": 5.21, "HSE06+rVV10": 4.65, "rev-vdW-DF2": 6.08, "RPBE": 5.12}, {"member": "monolayer 1T-TiS₂", "r²SCAN+rVV10": 5.82, "HSE06+rVV10": 5.3, "rev-vdW-DF2": 6.25, "RPBE": 5.32}, {"member": "monolayer 1T-ZrS₂", "note": "The finer k-mesh moved r²SCAN+rVV10's binding energy from 4.65 to 4.38 eV, so it probably depends on the cell's size too.", "r²SCAN+rVV10": 4.38, "HSE06+rVV10": 4.14, "rev-vdW-DF2": 4.84, "RPBE": 3.95}, {"member": "monolayer GaS", "note": "The finer k-mesh moved r²SCAN+rVV10's barrier from 0.14 to 0.09 eV, so it probably depends on the cell's size too.", "r²SCAN+rVV10": 4.2, "HSE06+rVV10": 4.1, "rev-vdW-DF2": 4.26, "RPBE": 3.34}, {"member": "monolayer InSe", "note": "The finer k-mesh moved r²SCAN+rVV10's barrier from 0.24 to 0.17 eV, so it probably depends on the cell's size too. On that mesh the guest leaves a band partly filled, which at this coverage costs an energy that a lone atom wouldn't pay.", "r²SCAN+rVV10": 3.73, "HSE06+rVV10": 3.59, "rev-vdW-DF2": 3.79, "RPBE": 2.84}, {"member": "monolayer h-BN", "r²SCAN+rVV10": 0.22, "HSE06+rVV10": 0.21, "rev-vdW-DF2": 0.19, "RPBE": -0.17}]}]}